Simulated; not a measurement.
{"formula": "K2Co(SeO4)2·2H2O", "space_group": "P-1", "property": "magnetic ordering temperature, exchange couplings and magnons", "method": {"name": "r²SCAN+U (U = 2.3 eV on Co) fit to collinear orders' energies, with a classical Monte Carlo", "program": "The DFT code and UppASD 6.0.2", "known_error": "On oxides and fluorides with a U it was mostly too low, and came within a quarter of the measured ordering temperature for 7 of 9 in our first test but only 1 of 11 in a second, where it gave 0.1 to 2 times the measured one, and it was far too high for a ferromagnetic iodide."}, "notes": ["The couplings are from the energies of collinear orders, with the relaxed crystal held. 14 runs were made, in cells of up to 38 atoms. The k-meshes have 24 to 27 points.", "They are fitted to E = −Σ J e·e over pairs of unit vectors, so a positive J favours parallel spins. There are 7 couplings, out to 8.8 Å, which take in those of longer bonds. They have as many terms as there are energies, so nothing tests the fit.", "The magnons are from linear spin-wave theory without anisotropy.", "The Curie–Weiss temperature is much rougher than an ordering temperature, and can have the wrong sign where couplings compete.", "A coupling's neighbours are the number of such pairs that an atom of its first site has, on average.", "With the same couplings, quantum spins S would have mean-field and Curie–Weiss temperatures (S + 1)/S times as large as these classical ones.", "With a U the couplings and magnons may still be too strong. Classical spins order too low, which can hide that in the temperature.", "The remaining notes are on the crystal's structure and ground state.", "In our tests on oxides, the gap in r²SCAN with a U missed measured ones by 0.5 eV on average, and was about as often too wide as too narrow.", "r²SCAN+U can choose the wrong magnetic order, or give one to a crystal that really has none."], "caution": "Some of these results are doubtful; see the notes after them.", "values": {"neel_temperature_K": 3.4, "mean_field_temperature_K": 13, "curie_weiss_temperature_K": -13, "model_keeps_the_order": true, "magnon_bandwidth_meV": 2.3, "fastest_magnon_speed_km_per_s": 1.9, "slowest_magnon_speed_km_per_s": 0.14, "mean_spins_with_what_they_induce_μB": {"Co": 3.0}, "chief_couplings": [{"pair": "Co–Co", "distance_Å": 5.56, "neighbours": 2, "spins": "opposed", "J_meV": -1.64}, {"pair": "Co–Co", "distance_Å": 6.56, "neighbours": 2, "spins": "opposed", "J_meV": 0.0}, {"pair": "Co–Co", "distance_Å": 7.41, "neighbours": 2, "spins": "parallel", "J_meV": 0.0}, {"pair": "Co–Co", "distance_Å": 7.46, "neighbours": 2, "spins": "opposed", "J_meV": -0.06}, {"pair": "Co–Co", "distance_Å": 7.94, "neighbours": 2, "spins": "parallel", "J_meV": -0.01}, {"pair": "Co–Co", "distance_Å": 8.07, "neighbours": 2, "spins": "opposed", "J_meV": -0.02}, {"pair": "Co–Co", "distance_Å": 8.76, "neighbours": 2, "spins": "parallel", "J_meV": 0.0}]}, "structure": {"cell": {"a": 5.56, "b": 6.561, "c": 7.461, "alpha": 111.35, "beta": 96.8, "gamma": 105.17}, "sites": [["K", "2i", 0.2728, 0.6794, 0.2638], ["Co", "1a", 0, 0, 0], ["H", "2i", 0.1388, 0.9853, 0.6896], ["H", "2i", 0.1486, 0.1503, 0.3883], ["Se", "2i", 0.3674, 0.6958, 0.7748], ["O", "2i", 0.0287, 0.0044, 0.287], ["O", "2i", 0.1552, 0.7293, 0.9139], ["O", "2i", 0.2658, 0.4266, 0.6124], ["O", "2i", 0.357, 0.2577, 0.0788], ["O", "2i", 0.4013, 0.8785, 0.6685]], "relaxed_in": "r²SCAN+U (U = 2.3 eV on Co)", "starting_structure": "a measured one from the Crystallography Open Database"}, "ground_state": {"method": "r²SCAN+U", "program": "dft", "energy_above_hull_meV_per_atom": 0, "magnetic_order": "antiferromagnetic"}, "notes_on_the_results": {"notes": ["All of one atom's couplings add up to: Co +3.43 meV. In such a sum each counts as positive where it favours this order. In the model, parallel spins lie 3.5 meV per spin above this order, with the structure held.", "In the model this order is stable against every small turn, so no spiral, canting or other order lies lower.", "Its layers or chains are hardly coupled, or their couplings cancel, and a lone layer or chain of such spins never quite orders. So the Monte Carlo's figure is only an estimate: the temperature at which the order spreads across the finite sample that was simulated, or across one of its layers. Whether and where the real crystal orders would depend on its anisotropy and on quantum fluctuations, which are left out."]}, "run_times": {"this_property": ["r²SCAN+U single point, 14 runs (38 atoms, spin-polarised): from 13 s to 52 s (both of those: 24 k-points) on 16 vCPUs, summing to 6.0 min.", "UppASD, classical Heisenberg Monte Carlo temperature scan with the model's ground state and spin waves (2 spins and 14 couplings per cell, supercells of some thousands of spins): 14 s on 16 vCPUs (Intel Xeon).", "Together these used 99 vCPU-minutes."]}}